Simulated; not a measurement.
{"formula": "LuNiO3", "space_group": "Imma", "property": "band gap", "method": {"name": "HSE06, without phonons or spin–orbit coupling", "program": "dft", "known_error": "In our tests HSE06 and r²SCAN disagreed on which magnets are half-metals, as on Co₂MnSi and Co₂FeSi, and we have no test of one spin's gap against measurement."}, "notes": ["Those differ slightly, which adds to the error of any difference between the runs, and can by itself fail a check.", "HSE06 exaggerates a metal's splitting of the spins, and can make a half-metal of one that really has no such gap, or no moments.", "The calculation keeps the crystal's symmetry, so it could miss a gap that needs orbitals or charges to order, or atoms to pair.", "The remaining notes are on the crystal's structure and ground state.", "r²SCAN+U can choose the wrong magnetic order, or give one to a crystal that really has none.", "With a U, an order of the d orbitals can distort a crystal far more than it really does."], "caution": "The crystal's structure or ground state is in some doubt; see the notes after the results.", "structure": {"cell": {"a": 5.184, "b": 7.624, "c": 5.252}, "sites": [["Lu", "4e", 0, 0.25, 0.4761], ["Ni", "4a", 0, 0, 0], ["O", "4e", 0, 0.25, 0.89], ["O", "8g", 0.25, 0.0655, 0.25]], "relaxed_in": "r²SCAN+U (U = 2.4 eV on Ni)", "starting_structure": "a calculated one from the Open Quantum Materials Database"}, "values": {"band_gap_eV": 0.0, "gap_of_one_spin_eV": 3.8, "sizes_of_the_largest_moments_within_atomic_spheres_μB": {"Ni": 1.14}}, "measured": ["Measured on LuNiO3 (monoclinic P21/n, P21/c): ordered moment 0.7 μB (for Ni, smaller-moment Ni site, charge-ordered).", "Measured on LuNiO3 (monoclinic P21/n, P21/c): ordered moment 1.4 μB (for Ni, larger-moment Ni site, charge-ordered)."], "ground_state": {"method": "r²SCAN+U", "program": "dft", "energy_above_hull_meV_per_atom": 73, "band_gap_eV": 0.0, "magnetic_order": "ferromagnetic"}, "notes_on_the_results": {"notes": ["It is a half-metal in HSE06: the minority spin has a gap of 3.80 eV, with the Fermi level about 1.5 eV above the gap's lower edge.", "In r²SCAN+U it is a half-metal too.", "The remaining notes are on the crystal's structure and ground state.", "The crystal's relaxation began in space group R-3c with 10 atoms in the primitive cell, and didn't keep that symmetry.", "The crystal lies 73 meV per atom above another structure of this formula, a measured one (COD 1525572) in space group P2_1/c.", "The crystal comes out as a metal with its U, which suits insulators: a U favours moments, and an order of charges or orbitals that would open a gap can be missed."]}, "run_times": {"this_property": ["HSE06 single point with band energies, 2 runs (10 atoms, 150 k-points, bands at 15 k-points, spin-polarised): 6.4 to 6.6 min each on 16 vCPUs (AMD EPYC).", "PBEsol+U single point, 5 runs (10 atoms, 3×3×3 k-mesh, spin-polarised): 6 to 9 s each on 4 vCPUs (AMD EPYC), summing to 38 s.", "PBEsol+U search for the lowest filling of the orbitals (10 atoms, 3×3×3 k-mesh, spin-polarised, light settings): 45 s on 4 vCPUs (AMD EPYC).", "PBEsol+U single point (10 atoms, 3×3×3 k-mesh, spin-polarised): 8 s on 4 vCPUs (AMD EPYC).", "Together these used 3.6 vCPU-hours."]}}